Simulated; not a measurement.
{"formula": "ZrIrGe2", "space_group": "Immm", "property": "Mössbauer parameters", "of": {"nucleus": "193Ir"}, "method": {"name": "r²SCAN", "program": "dft", "known_error": "These runs use's own PAW data, which differ from the ground state's."}, "notes": ["Spin–orbit coupling is left out, which can move the gradients at and beside Ir. In our tests it moved some heavy elements' by next to nothing, and Bi's in Bi₂Se₃ by over half.", "Where the asymmetry is near 1, the signs and Vzz's axis say little."], "values": {"sites": {"Ir": {"isomer_shift_mm_per_s": 0.17, "quadrupole_splitting_mm_per_s": 0.89, "Vzz_1e21_V_per_m2": 5.18, "asymmetry": 0.85, "Vzz_axis": "towards a neighbouring Ge"}}}, "structure": {"cell": {"a": 4.121, "b": 8.613, "c": 15.976}, "sites": [["Zr", "4g", 0, 0.2078, 0], ["Zr", "4i", 0, 0, 0.2021], ["Ir", "8l", 0, 0.2492, 0.3552], ["Ge", "4i", 0, 0, 0.4261], ["Ge", "4j", 0.5, 0, 0.0761], ["Ge", "8l", 0, 0.3461, 0.2043]], "relaxed_in": "r²SCAN", "starting_structure": "a calculated one from the Alexandria database"}, "ground_state": {"method": "r²SCAN", "program": "dft", "energy_above_hull_meV_per_atom": 74, "magnetic_order": "none"}, "notes_on_the_results": {"notes": ["The parameters are for atoms at rest. Velocities are for the γ ray of 73 keV. The splitting has the sign of eQVzz, for the ground level's tabulated quadrupole moment Q of +751 mb (Stone, IAEA, INDC(NDS)-0833, 2021).", "By Löwdin's projections in the DFT code, Ir's d orbitals hold 8.10 electrons, and dxy + dx²−y² − (dxz + dyz)/2 − dz² is 0.00, with z along the axis of Vzz. These counts move charge from anions to cations, so they compare only between sites with like neighbours, and to about 0.03 electron. A positive imbalance makes Vzz more positive, but uneven p orbitals, which aren't counted, often outweigh it.", "The isomer shift is against Ir metal, from the density at the nucleus by a straight line that is fitted to the measured shifts of 7 sites. So few sites make the known error itself unsure, and five of them are complex ions, which we calculated in salts of our own choice.", "The remaining notes are on the crystal's structure and ground state.", "The crystal's relaxation began in space group C2/m with 16 atoms in the primitive cell, and ended within 0.03 Å of the higher symmetry of space group Immm."]}, "run_times": {"this_property": ["r²SCAN single point with electric field gradients (16 atoms, 640 k-points): 64 s on 16 vCPUs (Intel Xeon).", "r²SCAN single point with electric field gradients on a coarser k-mesh as a check (16 atoms, 324 k-points): 54 s on 4 vCPUs (Intel Xeon).", "r²SCAN single point (16 atoms, 324 k-points): 20 s on 16 vCPUs (AMD EPYC).", "Together these used 26 vCPU-minutes."]}}